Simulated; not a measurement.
{"formula": "ZrI3", "space_group": "Pmmn", "property": "relaxed structure and ground state", "method": {"name": "r²SCAN", "program": "dft", "spin_orbit_shift_from": {"band gap": "r²SCAN+SOC", "formation energy": "r²SCAN+SOC"}, "in_general": "The crystal is relaxed with density functional theory in a plane-wave PAW code, using r²SCAN, a meta-GGA functional, with spin. DFT starts from a learned potential's guess (PET-MAD or PET-OMat) where that lies near the starting structure, and from the starting structure too where the guess goes far. A few collinear magnetic orders are tried wherever a moment survives, and the relaxation keeps the starting symmetry unless such an order lowers it. All this is at 0 K, for perfectly ordered crystals, without zero-point energy, spin–orbit coupling, a Hubbard U or long-range dispersion forces.", "caveats": ["An early structure has it in P6₃/mcm. This is the later one, in Pmmn, with Zr in pairs."]}, "values": {"volume_Å3_per_atom": 41.76, "density_g_per_cm3": 4.69, "formation_energy_eV_per_atom": -1.135, "cohesive_energy_eV_per_atom": 3.5, "band_gap_eV": 0.45, "least_direct_gap_eV": 0.52, "formation_energy_with_spin_orbit_eV_per_atom": -1.117, "band_gap_with_spin_orbit_eV": 0.44, "magnetic_order": "none"}, "structure": {"origin_choice": 2, "cell": {"a": 6.697, "b": 13.134, "c": 7.595}, "sites": [["Zr", "4f", 0.0196, 0.25, 0.2465], ["I", "2a", 0.25, 0.25, 0.9258], ["I", "2b", 0.25, 0.75, 0.444], ["I", "4e", 0.25, 0.0893, 0.4074], ["I", "4e", 0.25, 0.5951, 0.9077]], "relaxed_in": "r²SCAN", "starting_structure": "a calculated one from the Materials Project", "before_relaxation": {"space_group": "Pmmn", "origin_choice": 2, "cell": {"a": 6.68, "b": 13.194, "c": 7.6}, "sites": [["Zr", "4f", 0.0178, 0.25, 0.2469], ["I", "2a", 0.25, 0.25, 0.9266], ["I", "2b", 0.25, 0.75, 0.4424], ["I", "4e", 0.25, 0.0904, 0.4076], ["I", "4e", 0.25, 0.595, 0.9081]]}}, "notes_on_the_results": {"notes": ["Relaxed ZrI₃: space group Pmmn, 16 atoms in the primitive cell, 41.76 Å³ per atom, 4.69 g/cm³", "Neighbours: Zr has 6 I (1 at 2.88, 2 at 2.89 and 3 at 2.96 Å) and 2 Zr at 3.09 and 3.61 Å [ZrI₆ octahedron, angles 87 to 94°]. I1 has 2 Zr at 2.88 Å (65° apart). I2 has 2 Zr at 2.96 Å (75° apart). I3 has 2 Zr at 2.89 Å (65° apart). I4 has 2 Zr at 2.96 Å (75° apart).", "The strongest bonds, judged by their lengths, form chains, and the shortest contact between those is I–I at 4.32 Å.", "Formation energy: −1.135 eV per atom, from ω-Zr (space group P6/mmm, lower in r²SCAN than its usual form) and solid I₂ (space group Cmce).", "Magnetism: no moments. No lower state came from starting with parallel or opposed spins.", "Band gap (r²SCAN): 0.45 eV, indirect, from the zone-boundary point k = (0.5, 0.5, 0.5) to the zone-boundary point k = (0, 0.5, 0.5). The least direct gap is 0.52 eV, at the zone-boundary point k = (0.5, 0.5, 0.5). Here k is in the reciprocal axes of the conventional cell.", "Band gap in r²SCAN, with spin–orbit coupling: 0.44 eV, against 0.45 eV without it. With it the least direct gap is 0.50 eV.", "In r²SCAN the coupling raises the formation energy by 0.018 eV per atom, to −1.117."]}, "run_times": {"this_calculation": ["The learned potential PET-MAD, first guess at the structure, which DFT may not use (16 atoms): 13 s on 4 vCPUs (AMD EPYC).", "r²SCAN single point, 5 runs (16 atoms): from 9 s (18 k-points, light settings) to 26 s (18 k-points, spin-polarised, light settings) on 4 vCPUs (AMD EPYC), summing to 90 s.", "r²SCAN relaxation, 2 runs (16 atoms): 19 s (36 k-points, 6 steps) and 19 s (72 k-points, 2 steps) on 16 vCPUs (AMD EPYC).", "r²SCAN single point with band energies, 2 runs (16 atoms, 36 k-points): 15 s (bands at 30 k-points) and 38 s (bands at 73 k-points) on 16 vCPUs.", "r²SCAN single point with band energies (16 atoms, 36 k-points, bands at 10 k-points): 18 s on 4 vCPUs (AMD EPYC).", "r²SCAN+SOC single point with band energies (16 atoms, 18 k-points, bands at 12 k-points): 21 s on 16 vCPUs (AMD EPYC).", "Together these used 38 vCPU-minutes."]}}